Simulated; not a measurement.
{"formula": "TlSbBr4", "space_group": "C2/c", "property": "orbital make-up of the electronic states", "method": {"name": "r²SCAN+rVV10, with Löwdin's projections of the states", "program": "our DFT code", "known_error": "In our tests on 61 crystals, our DFT code and VASP agreed within 0.05 eV on a centre and 1 point on a share nine times in ten, but another choice of orbitals often changes a share by 10 to 60% of itself, and typically moves a centre by 0.1 eV, or by 0.3 for an early metal's d and 0.7 for a metal's p."}, "notes": ["Our DFT code projects the states on free atoms' orbitals, made orthogonal by Löwdin's method, and our own script averages over energy, so counts and shares are approximate.", "A shell's centre is the mean energy of the middle 80% of its filled states, over all its element's atoms, and its marks are the means around their 10% and 90% points. Its count includes its share of the bonds, so a formally empty shell has one too.", "Energies are from the valence-band top, and states are counted down to −17 eV. A shell may have gaps between its marks, so its centre is a mean and needn't be a level. Weight in a distant band can pull a mark far out, and the centre too.", "The shares of the highest filled and the lowest empty state are means over any states that are degenerate with them. Those within 0.3 eV can differ, since a flatter band nearby can outweigh that state.", "The rest of the states lies in shells that aren't named, such as most elements' outer s, or in no orbital, as between the atoms.", "These states are calculated without spin–orbit coupling, which would split Br 4p, Sb 5p and Tl 6p.", "The remaining notes are on the crystal's structure and ground state.", "Without spin–orbit coupling, the gap in r²SCAN+rVV10 of a halide of Tl or Pb is typically about 10% too narrow."], "caution": "The crystal's structure or ground state is in some doubt; see the notes after the results.", "structure": {"cell": {"a": 9.394, "b": 14.56, "c": 6.664, "beta": 117.62}, "sites": [["Tl", "4e", 0, 0.1131, 0.25], ["Sb", "4e", 0, 0.4352, 0.25], ["Br", "8f", 0.2793, 0.4272, 0.1964], ["Br", "8f", 0.1115, 0.318, 0.5721]], "relaxed_in": "r²SCAN+rVV10", "starting_structure": "a calculated one from the Alexandria database"}, "values": {"filled_shells": {"Tl 6s": {"electrons_per_atom": 2.0, "centre_eV": -3.33, "lower_mark_eV": -4.6, "upper_mark_eV": -0.4}, "Tl 6p": {"electrons_per_atom": 0.8, "centre_eV": null, "lower_mark_eV": null, "upper_mark_eV": -1.1}, "Sb 5s": {"electrons_per_atom": 1.9, "centre_eV": -7.76, "lower_mark_eV": -12.1, "upper_mark_eV": -1.0}, "Sb 5p": {"electrons_per_atom": 2.2, "centre_eV": null, "lower_mark_eV": null, "upper_mark_eV": -1.7}, "Br 4p": {"electrons_per_atom": 5.3, "centre_eV": -1.78, "lower_mark_eV": -3.9, "upper_mark_eV": -0.6}}, "shares_within_0.3_eV_of_the_valence_band_top_percent": {"Br 4p": 77, "Tl 6s": 12, "Sb 5s": 6, "Sb 5p": 3, "Tl 6p": 1, "the rest": 1}, "shares_within_0.3_eV_of_the_conduction_band_bottom_percent": {"Sb 5p": 52, "Br 4p": 30, "Tl 6p": 9, "Sb 5s": 1, "the rest": 9}, "shares_of_the_highest_filled_state_percent": {"Br 4p": 77, "Tl 6s": 12, "Sb 5s": 7, "Sb 5p": 3, "the rest": 1}, "shares_of_the_lowest_empty_state_percent": {"Sb 5p": 52, "Br 4p": 27, "Tl 6p": 11, "the rest": 10}}, "ground_state": {"method": "r²SCAN+rVV10", "program": "our DFT code", "energy_above_hull_meV_per_atom": 26, "magnetic_order": "none"}, "notes_on_the_results": {"notes": ["Part of Tl 6p lies far down, among the s bands, which pull its lower mark down to −14.5 eV, and can pull its centre too, which comes out at −4.50 eV, so neither is given as a value.", "Part of Sb 5p lies far down, among the s bands, which pull its lower mark down to −12.1 eV, and can pull its centre too, which comes out at −4.08 eV, so neither is given as a value.", "The remaining notes are on the crystal's structure and ground state.", "The crystal's relaxation moved far from the starting structure."]}, "run_times": {"this_property": ["Our DFT code, r²SCAN+rVV10 single point with density of states (12 atoms, 5×5×5 k-mesh, 10×10×10 k-mesh for the density of states): 40 s on 16 vCPUs (AMD EPYC)."]}}